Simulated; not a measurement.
{"formula": "InBi", "space_group": "P6_3mc", "property": "surface energy and work function", "of": {"face": "(1 0 -1 0)", "termination": "InBi, with InBi at 1.37 Å beneath it as cut"}, "method": {"name": "r²SCAN+rVV10 on a slab", "program": "dft", "known_error": "In our r²SCAN tests, work functions were 0.2 eV too low on average and up to 0.7 (37 faces of 16 crystals), and five elements' mean surface energies within 21% of measurement; compounds' are untested."}, "notes": ["The surface stress is rough: in our test on one face of a metal, it went from 0.8 to 1.9 N/m with the mesh and the thickness.", "The cut breaks 5.4 In–Bi (2.90 Å) bonds per nm², for the two new faces together.", "The slab is bare and stoichiometric. A learned potential (PET-OMat) chose its cut and starting positions, from which r²SCAN+rVV10 relaxed it. A reconstruction may have been missed, and no other thickness was tried.", "The values leave out spin–orbit coupling."], "caution": "Some of these results are doubtful; see the notes after them.", "values": {"surface_energy_J_per_m2": 0.35, "work_function_eV": 4.31, "tensile_surface_stress_averaged_over_directions_N_per_m": 0.5, "outer_atoms_move_out_from_slab_middle_A": {"In": -0.68, "Bi": 0.3}}, "structure": {"cell": {"a": 4.734, "c": 7.799}, "sites": [["In", "2b", "1/3", "2/3", 0], ["Bi", "2b", "1/3", "2/3", 0.374]], "relaxed_in": "r²SCAN+rVV10", "starting_structure": "a calculated one from the Alexandria database", "slab": {"atoms": 16, "thickness_A": 16.4, "surface_cell": {"a": 4.73, "b": 7.8, "gamma": 90.0}}}, "ground_state": {"method": "r²SCAN+rVV10", "program": "dft", "energy_above_hull_meV_per_atom": 15, "magnetic_order": "none"}, "notes_on_the_results": {"notes": ["The atoms of so soft a crystal can stay where the learned potential left them, with forces under the limit, so the outer atoms' moves are unsure.", "The remaining notes are on the crystal's structure and ground state.", "The crystal lies 15 meV per atom above another structure of this formula, one from the Materials Project in space group F-43m.", "The ground state's bands, in r²SCAN+rVV10, touch or overlap only slightly, and that functional can close a real gap."]}, "run_times": {"this_property": ["The learned potential PET-OMat, first guess at the structure, which DFT may not use (4 atoms): 10 s on 4 vCPUs (AMD EPYC).", "The learned potential PET-OMat, screening and relaxations of candidate slabs, 3 runs (at most 112 atoms): from 35 s (1 face) to 2.8 min (12 faces) on 16 vCPUs, summing to 4.0 min.", "r²SCAN+rVV10 relaxation in a fixed cell, 4 runs (cell with vacuum): from 23 s (16 atoms, 40 k-points, 6 steps) to 6.1 min (32 atoms, 16 k-points, 17 steps) on 16 vCPUs, summing to 10 min.", "r²SCAN+rVV10 single point, 6 runs: from 13 s (8 atoms, 756 k-points) to 1.8 min (16 atoms, 72 k-points, cell with vacuum) on 16 vCPUs, summing to 6.3 min.", "r²SCAN+rVV10 single point, 2 runs (4 atoms): 75 s (1,344 k-points) and 2.2 min (1,296 k-points) on 4 vCPUs (Intel Xeon).", "Together these used 5.7 vCPU-hours.", "These runs were for 4 cuts of its faces together."]}}